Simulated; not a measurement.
{"formula": "Ca2MnCu3As4", "space_group": "P-4m2", "property": "altermagnetism and spin splitting", "method": {"name": "r²SCAN", "program": "dft", "known_error": "Its classing of a given order agreed with a second analysis for all 137 antiferromagnets in our tests, so it is as sure as the calculated order and structure."}, "notes": ["In the calculated order, spins are opposed in all of the Mn–Mn pairs at 4.22 Å and in none at 5.97 Å. The real crystal's pattern can be another.", "The remaining notes are on the crystal's structure and ground state.", "r²SCAN can give a metal moments that are too large, or that the real one lacks, and can choose the wrong order."], "structure": {"cell": {"a": 4.223, "c": 10.173}, "sites": [["Ca", "2g", 0, 0.5, 0.2604], ["Mn", "1a", 0, 0, 0], ["Cu", "1b", 0.5, 0.5, 0], ["Cu", "2g", 0, 0.5, 0.6266], ["As", "1c", 0.5, 0.5, 0.5], ["As", "1d", 0, 0, 0.5], ["As", "2g", 0, 0.5, 0.8606]], "relaxed_in": "r²SCAN", "starting_structure": "a calculated one from the Alexandria database"}, "values": {"is_altermagnet": false, "largest_spin_moment_within_a_sphere_μB": 3.88}, "ground_state": {"method": "r²SCAN", "program": "dft", "energy_above_hull_meV_per_atom": 29, "magnetic_order": "antiferromagnetic"}, "notes_on_the_results": {"notes": ["It isn't an altermagnet, since a translation takes one spin's atoms to the other's, which makes the two spins' bands the same at every k-point. None of the orders that were searched is one."]}}